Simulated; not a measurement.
{"formula": "FrCuBr2", "space_group": "P4_2/m", "property": "effective masses", "method": {"name": "r²SCAN+rVV10 without spin–orbit coupling or phonons, as the bare bands' conductivity masses, averaged over each edge's carriers at 300 K", "program": "The DFT code and BoltzTraP2 26.3.1"}, "notes": ["A carrier's mass is the harmonic mean over directions.", "The distance to the next band is the least at one k-point, among the states within 0.1 eV of the edge.", "A density-of-states mass gives the effective density of states at 300 K, and can lie under the conductivity mass where a band isn't parabolic.", "Spin–orbit coupling on its heavy atoms can change the masses markedly.", "The remaining notes are on the crystal's structure and ground state.", "Nearly all the compounds of Fr from which the hull is built are copies of like elements' compounds, so a missing competing phase is likelier than usual.", "r²SCAN binds monovalent Cu in halides too weakly against divalent Cu and the metal, by 0.3 to 0.5 eV for each Cu atom in our tests against measurement. So it makes the real CuCl, CuBr and CuI unstable, and halides with less Cu too stable.", "r²SCAN+rVV10 puts Cu's and Ag's filled d levels too high, so such a compound's gap is typically 1 to 2 eV too narrow, and can close."], "caution": "Some of these results are doubtful; see the notes after them.", "values": {"electron_mass_mₑ": 0.43, "electron_density_of_states_mass_mₑ": 0.42, "effective_density_of_conduction_states_at_300_K_per_cm3": 6.9e+18, "conduction_bottom_at": "Γ", "distance_to_the_next_conduction_band_eV": 1.67, "hole_mass_mₑ": 23, "hole_masses_by_direction_mₑ": {"in the ab plane": 27, "along c": 18}, "hole_density_of_states_mass_mₑ": 19, "effective_density_of_valence_states_at_300_K_per_cm3": 2.1e+21, "valence_top_at": "Γ", "distance_to_the_next_valence_band_eV": 0.0}, "structure": {"cell": {"a": 8.196, "c": 5.35}, "sites": [["Fr", "2c", 0, 0.5, 0], ["Cu", "2e", 0, 0, 0.25], ["Br", "4j", 0.2259, 0.1205, 0]], "relaxed_in": "r²SCAN+rVV10", "starting_structure": "a guess, made by putting other elements into another crystal's structure, with its cell estimated from like compounds, by learned potentials and a fit to DFT's volumes"}, "ground_state": {"method": "r²SCAN+rVV10", "program": "dft", "energy_above_hull_meV_per_atom": 75, "magnetic_order": "none"}, "notes_on_the_results": {"notes": ["The remaining notes are on the crystal's structure and ground state.", "Another structure of this formula, one built by analogy in space group Cmcm, lies 44 meV per atom below the crystal."], "on_the_method": {"known_error": "We have no test on bands as narrow as its holes', whose masses depend strongly on the functional, and whose real carriers often hop as small polarons, while in our tests the electrons' masses of 12 semiconductors were 8% off HSE06's."}}, "run_times": {"this_property": ["r²SCAN+rVV10 single point with band energies, 2 runs (8 atoms, 24 k-points): 33 s (bands at 28 k-points) and 33 s (bands at 23 k-points) on 4 vCPUs (Intel Xeon).", "r²SCAN+rVV10 single point with band energies, 4 runs (8 atoms, 24 k-points): from 16 s (bands at 113 k-points) to 45 s (bands at 320 k-points) on 16 vCPUs (Intel Xeon), summing to 2.1 min.", "BoltzTraP2, band interpolation and Boltzmann transport (8 atoms, 8 bands, 204 irreducible k-points): 8 s on 4 vCPUs (AMD EPYC).", "Together these used 38 vCPU-minutes."]}}